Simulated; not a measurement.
{"series": "F atoms through sheets with a six-atom hole (one ring) whose 6 rim atoms each carry one H", "what_changes": "the sheet", "about": "These values are gathered from the members' own records, and the series may have further members that aren't given here. A pair of members is compared in the methods that have both. The methods disagree on it if two put it in opposite orders, each by more than any stated margin, and it's otherwise too close to tell if one is within that margin. Signs are counted likewise. A percentage is null where the mean size is within the margin. Agreement between methods doesn't show that they're right.", "quantities": [{"quantity": "the atom's binding energy in the deepest minimum that was found at the opening with the sheet's atoms in their places, from the free atom (positive where it binds), in eV", "methods_and_checks": ["Plane-wave PAW DFT in VASP 6.6.1, on a neutral, free-standing sheet. r²SCAN+rVV10 (in TaS₂ and NbS₂, rev-vdW-DF2) relaxed the minima and paths, which the learned potential PET-MAD-S 1.6 proposed, and the other functionals are single points at its structures. Energies are static, with no zero-point terms. This kind missed its only measured barrier: r²SCAN+rVV10 gives 4.2 eV for H through flat graphene, four times the 1.0 eV that one lab infers for it (Sun et al., arXiv:1912.09220), perhaps of another process. H's binding to graphene is within 3% of a value inferred from its lifetime on graphite, and Si's bond in graphene's vacancy within 4% of its imaged length. Six of seven observed sites or moments are right. The exception is H on h-BN, which is seen on B in a thin film, and here rests unbonded. Nothing is checked for the chalcogenides, or for a barrier at a defect. The search can miss a lower path or minimum. Two random cases that were searched again, harder and from another seed, gave the same within 1 meV, which is too few to say how often. The cell's size is still untested for atoms. The other functionals are at the main one's lattice constant, so part of their spread is strain. In graphene and h-BN, RPBE gains about 0.8 eV for each Å by which the sheet's bonds lengthen in all, which can be most of a low barrier, and rev-vdW-DF2 a third of that. "], "members": [{"member": "graphene", "r²SCAN+rVV10": 2.75, "HSE06+D3(BJ)": 2.46, "rev-vdW-DF2": 2.99, "RPBE+D3(0)": 2.7}, {"member": "monolayer h-BN", "r²SCAN+rVV10": 2.65, "HSE06+D3(BJ)": 2.33, "rev-vdW-DF2": 2.87, "RPBE+D3(0)": 2.54}], "agreement": {"margin": 0.1, "all methods": {"on_each_member's_sign": {"agree": 2, "disagree": 0}, "on_each_pair's_order": {"agree": 0, "disagree": 0, "too_close_to_tell": 1}}, "HSE06+D3(BJ) against r²SCAN+rVV10": {"on_each_member's_sign": {"agree": 2, "disagree": 0}, "on_each_pair's_order": {"agree": 0, "disagree": 0, "too_close_to_tell": 1}, "mean_difference": -0.305, "mean_absolute_difference_as_percent_of_the_mean_size": 11.3, "mean_absolute_difference_in_changes_between_members_as_percent_of_their_mean_size": 30.0}, "rev-vdW-DF2 against r²SCAN+rVV10": {"on_each_member's_sign": {"agree": 2, "disagree": 0}, "on_each_pair's_order": {"agree": 0, "disagree": 0, "too_close_to_tell": 1}, "mean_difference": 0.23, "mean_absolute_difference_as_percent_of_the_mean_size": 8.5, "mean_absolute_difference_in_changes_between_members_as_percent_of_their_mean_size": 20.0}, "RPBE+D3(0) against r²SCAN+rVV10": {"on_each_member's_sign": {"agree": 2, "disagree": 0}, "on_each_pair's_order": {"agree": 0, "disagree": 0, "too_close_to_tell": 1}, "mean_difference": -0.08, "mean_absolute_difference_as_percent_of_the_mean_size": 3.0, "mean_absolute_difference_in_changes_between_members_as_percent_of_their_mean_size": 60.0}}}]}